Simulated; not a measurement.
{"formula": "RbPu(CO3)2", "space_group": "C2/c", "property": "altermagnetism and spin splitting", "method": {"name": "r²SCAN+U (U = 1 eV on Pu)", "program": "dft", "known_error": "Its classing of a given order agreed with a second analysis for all 137 antiferromagnets in our tests, so it is as sure as the calculated order and structure."}, "notes": ["In the calculated order, spins are opposed in all of the Pu–Pu pairs at 4.14 Å and in none at 5.39 Å. The real crystal's pattern can be another.", "The values leave out spin–orbit coupling.", "The remaining notes are on the crystal's structure and ground state.", "The moments on plutonium are the spins alone, without the orbital moment, which opposes the spin and is usually as large or larger. The real moments on plutonium, and their order, may be quite different, or they may vanish. With five 5f electrons plutonium's real moment is about 1 μB at most, and with six it is zero, so a larger spin here doesn't mean a larger real moment.", "With spin–orbit coupling a gap in r²SCAN+U is usually too narrow, so it needn't be nearer the real one than the gap without.", "r²SCAN+U can choose the wrong magnetic order, or give one to a crystal that really has none."], "caution": "The crystal's structure or ground state is in some doubt; see the notes after the results.", "values": {"is_altermagnet": false, "largest_spin_moment_within_a_sphere_μB": 4.48}, "structure": {"cell": {"a": 8.889, "b": 9.793, "c": 7.156, "beta": 111.04}, "sites": [["Rb", "4e", 0, 0.1184, 0.25], ["Pu", "4e", 0, 0.6063, 0.25], ["C", "8f", 0.2264, 0.3818, 0.2547], ["O", "8f", 0.0867, 0.3823, 0.1094], ["O", "8f", 0.1752, 0.2162, 0.7241], ["O", "8f", 0.2419, 0.0175, 0.6226]], "relaxed_in": "r²SCAN+U (U = 1 eV on Pu)", "starting_structure": "a calculated one from the Alexandria database"}, "ground_state": {"method": "r²SCAN+U", "program": "dft", "energy_above_hull_meV_per_atom": 0, "magnetic_order": "antiferromagnetic"}, "notes_on_the_results": {"notes": ["It isn't an altermagnet, since a translation takes one spin's atoms to the other's, which makes the two spins' bands the same at every k-point. None of the orders that were searched is one.", "The remaining notes are on the crystal's structure and ground state.", "The ground state's band edges weren't searched for again with spin–orbit coupling, so its gap with that may be too wide."]}}